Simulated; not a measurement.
{"formula": "C12H16Cl2CuN4O4", "space_group": "P2_1/c", "property": "electric field gradients and quadrupole couplings", "method": {"name": "r²SCAN+rVV10", "program": "dft", "known_error": "In our tests on 74 crystals, none a known magnet or with a U, 83 quadrupole couplings lay typically 10% from the measured ones, but small ones can be far off, and in four salts with nearly degenerate d orbitals Fe's Mössbauer splittings were mostly 1.6 to 3 times too large."}, "notes": ["The gradients are for atoms at rest. Vzz is the tensor's principal value of largest size. A coupling is the size of eQVzz/h, for the isotope's tabulated quadrupole moment Q (Stone, IAEA, INDC(NDS)-0833, 2021). A site's number counts its element's sites in the structure's order.", "The gradients are those of the magnetic state, whose order, uneven filling of the orbitals or slight distortion can give a site a gradient or an asymmetry that the structure's symmetry forbids. Where it makes a site's atoms differ, the largest is given. An NQR line leaves out the hyperfine field of that order, which would split it.", "Our tests had no ²H, and no ¹⁴N in a molecule. Where water or a CH₃, NH₃ or NH₄ group turns, a measured coupling is an average, and can be far smaller.", "The remaining notes are on the crystal's structure and ground state.", "r²SCAN binds monovalent Cu in oxides too weakly against divalent Cu and the metal, by about 0.1 eV for each Cu atom in our test against measurement. So it makes Cu₂O unstable against CuO and Cu, though the real one is stable.", "Without a U, the gap in r²SCAN+rVV10 of a compound with moments on an open d shell can be several times too narrow.", "r²SCAN+rVV10 can choose the wrong magnetic order, or give one to a crystal that really has none."], "caution": "Some of these results are doubtful; see the notes after them.", "structure": {"cell": {"a": 6.162, "b": 9.989, "c": 13.409, "beta": 111.77}, "sites": [["N", "4e", 0.214, 0.1403, 0.0785], ["N", "4e", 0.2717, 0.635, 1.0002], ["H", "4e", 0.0045, 0.0105, 0.7814], ["H", "4e", 0.1166, 0.1459, 0.838], ["H", "4e", 0.1463, 0.0389, 0.6379], ["H", "4e", 0.2124, 0.5508, 0.9552], ["H", "4e", 0.2356, 0.7162, 0.2669], ["H", "4e", 0.4455, 0.6398, 0.0479], ["H", "4e", 0.4263, 0.5649, 0.7603], ["H", "4e", 0.4797, 0.5318, 0.3772], ["Cu", "2a", 0, 0, 0], ["C", "4e", 0.1092, 0.2421, 0.5802], ["C", "4e", 0.1439, 0.744, 0.9888], ["C", "4e", 0.2328, 0.1334, 0.6376], ["C", "4e", 0.4216, 0.7312, 0.3095], ["C", "4e", 0.4435, 0.127, 0.1304], ["C", "4e", 0.4713, 0.1479, 0.6945], ["O", "4e", 0.1044, 0.0503, 0.8494], ["O", "4e", 0.2292, 0.649, 0.5366], ["Cl", "4e", 0.1765, 0.1297, 0.3506]], "relaxed_in": "r²SCAN+rVV10", "starting_structure": "a measured one from the Crystallography Open Database"}, "values": {"sites": {"N1": {"Vzz_1e21_V_per_m2": -5.97, "asymmetry": 0.11, "isotope": "14N", "quadrupole_coupling_size_MHz": 2.95, "highest_NQR_line_MHz": 2.3}, "N2": {"Vzz_1e21_V_per_m2": -5.6, "asymmetry": 0.38, "isotope": "14N", "quadrupole_coupling_size_MHz": 2.77, "highest_NQR_line_MHz": 2.34}, "H1": {"Vzz_1e21_V_per_m2": 3.74, "asymmetry": 0.11, "isotope": "2H", "quadrupole_coupling_size_MHz": 0.259, "highest_NQR_line_MHz": 0.201}, "H2": {"Vzz_1e21_V_per_m2": 3.81, "asymmetry": 0.12, "isotope": "2H", "quadrupole_coupling_size_MHz": 0.263, "highest_NQR_line_MHz": 0.205}, "H3": {"Vzz_1e21_V_per_m2": 2.72, "asymmetry": 0.07, "isotope": "2H", "quadrupole_coupling_size_MHz": 0.188, "highest_NQR_line_MHz": 0.145}, "H4": {"Vzz_1e21_V_per_m2": 3.13, "asymmetry": 0.18, "isotope": "2H", "quadrupole_coupling_size_MHz": 0.217, "highest_NQR_line_MHz": 0.172}, "H5": {"Vzz_1e21_V_per_m2": 2.72, "asymmetry": 0.05, "isotope": "2H", "quadrupole_coupling_size_MHz": 0.188, "highest_NQR_line_MHz": 0.144}, "H6": {"Vzz_1e21_V_per_m2": 3.02, "asymmetry": 0.16, "isotope": "2H", "quadrupole_coupling_size_MHz": 0.208, "highest_NQR_line_MHz": 0.165}, "H7": {"Vzz_1e21_V_per_m2": 2.85, "asymmetry": 0.05, "isotope": "2H", "quadrupole_coupling_size_MHz": 0.197, "highest_NQR_line_MHz": 0.15}, "H8": {"Vzz_1e21_V_per_m2": 2.68, "asymmetry": 0.05, "isotope": "2H", "quadrupole_coupling_size_MHz": 0.185, "highest_NQR_line_MHz": 0.141}, "Cu": {"Vzz_1e21_V_per_m2": -14.3, "asymmetry": 0.24, "Vzz_axis": "at 90° to its shortest bond (to N)", "isotope": "63Cu", "quadrupole_coupling_size_MHz": 76.2, "highest_NQR_line_MHz": 38.5}, "C1": {"Vzz_1e21_V_per_m2": -2.03, "asymmetry": 0.88}, "C2": {"Vzz_1e21_V_per_m2": 3.44, "asymmetry": 0.34}, "C3": {"Vzz_1e21_V_per_m2": 3.22, "asymmetry": 0.15}, "C4": {"Vzz_1e21_V_per_m2": 3.52, "asymmetry": 0.1}, "C5": {"Vzz_1e21_V_per_m2": 3.35, "asymmetry": 0.93}, "C6": {"Vzz_1e21_V_per_m2": 4.05, "asymmetry": 0.07}, "O1": {"Vzz_1e21_V_per_m2": -14.1, "asymmetry": 0.83, "isotope": "17O", "quadrupole_coupling_size_MHz": 8.73, "highest_NQR_line_MHz": 2.37}, "O2": {"Vzz_1e21_V_per_m2": 10.4, "asymmetry": 0.99, "isotope": "17O", "quadrupole_coupling_size_MHz": 6.41, "highest_NQR_line_MHz": 1.7}, "Cl": {"Vzz_1e21_V_per_m2": -2.32, "asymmetry": 0.69, "isotope": "35Cl", "quadrupole_coupling_size_MHz": 4.58, "highest_NQR_line_MHz": 2.46}}}, "ground_state": {"method": "r²SCAN+rVV10", "program": "dft", "energy_above_hull_meV_per_atom": 174, "magnetic_order": "ferromagnetic", "kind_of_order_is_decided_in_this_method": false}, "notes_on_the_results": {"notes": ["By Löwdin's projections, Cu's d orbitals hold 9.27 electrons, and dxy + dx²−y² − (dxz + dyz)/2 − dz² is −0.61, with z along the axis of Vzz. These counts move charge from anions to cations, so they compare only between sites with like neighbours, and to about 0.03 electron. A positive imbalance makes Vzz more positive, but uneven p orbitals, which aren't counted, often outweigh it.", "Where the asymmetry is near 1, Vzz's sign and axis say little.", "The remaining notes are on the crystal's structure and ground state.", "Its volume ends 5% smaller than in the measured structure from which it began. The calculation leaves out thermal and zero-point expansion.", "The magnetic order is undecided, since the lowest states are too close to rank with confidence."]}, "run_times": {"this_property": ["r²SCAN+rVV10 single point with electric field gradients (78 atoms, 60 k-points, spin-polarised): 56 s on 16 vCPUs (AMD EPYC).", "r²SCAN+rVV10 single point (78 atoms, 60 k-points, spin-polarised): 4.9 min on 16 vCPUs (Intel Xeon).", "Together these used 93 vCPU-minutes."]}}